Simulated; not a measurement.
{"material": "amorphous SiO₂/largely crystalline HfO₂ with an oxide layer of 75% Te and 25% Dy", "family": "dipole layers between amorphous silica and largely crystalline hafnia", "design": {"dopant": "Te", "codopant": "Dy", "share": 25}, "added_cations_1e14_per_cm2": {"Dy": 1.81, "Te": 5.44}, "method": "Learned potentials made this structure. NEP89 quenched the two films, and PET-MAD relaxed them, and then, with every mass set to 25 u, melted the middle of the stack at 5000 K, held it at 3200 K for 4.5 ps, cooled it to 1400 K in 9 ps and then to 100 K, and relaxed it. r²SCAN in our DFT code at 500 eV (PAW, Γ point, dipole correction) then relaxed it for up to 12 steps, towards 0.12 eV/Å. Atoms tagged 0 stayed where the potentials put them, and those tagged 2 moved as one body. The undoped stacks' and crystalline oxides' values were calculated beforehand in our DFT code, with the same PAW files. A threshold shift is the vacuum step of a blank, which is the same stack with a layer of HfO₂, less this stack's. The learned potential is poor for open 4f shells, so it melted Y in place of Dy, and only the DFT relaxation tells the two apart. There Dy is trivalent, with its 4f electrons held in the core, so their levels are left out of the gap.", "check_against_measurements": "This method missed its check: for six elements, differences between mean shifts were 0.32 V off, where 0.25 was allowed and predicting no change gives 0.44. That supports a large change's direction, and not its size. The other quantities are unchecked. Measured with Dy alone, in other stacks: about −0.25 V from a 1 nm cap, of which an unknown share reached the interface (Van Elshocht et al., Journal of Vacuum Science and Technology B 27, 209, 2009). No measured shift was compared for Te.", "limits": "There is no silicon channel, gate metal or fixed charge, and the layer was put at the interface by hand. The potentials have no explicit long-range electrostatics. PET-MAD's energies favour large dipoles more than r²SCAN's do, so it probably exaggerates differences between layers. The slab's free faces can set its gap. The melt's height is fixed by an assumed volume for each oxide, which the added thickness mostly repeats.", "note": "This is one small glass. Its step scatters from glass to glass by 0.6 to 1.2 V, depending on the layer, so only the mean of many is a prediction. A state's shares are as our DFT code divides it among the atoms, and another division would give other shares.", "caution": "Some of these results are doubtful; see the notes after them.", "zero_of_the_shifts": "The blank only adds HfO₂ to HfO₂, which should shift nothing, yet its vacuum step lies 0.26 ± 0.05 V from that of the stack with no layer, for an unknown cause. So the zero of these shifts is unsure by about that much, and those from the blank were mostly more negative than the measured ones.", "threshold_shift_of_all_cells_V": {"mean": -0.775, "standard_error": 0.076, "cells": 127, "mean_from_the_stack_with_no_layer": -0.503}, "r2SCAN": {"vacuum_step_hafnia_less_silica_eV": 0.098, "slab_gap_eV": 3.077, "highest_filled_state_shares": {"O": 0.96, "Si": 0.0, "Hf": 0.04, "Dy": 0.0, "Te": 0.0}, "lowest_empty_state_shares": {"O": 0.42, "Si": 0.0, "Hf": 0.07, "Dy": 0.01, "Te": 0.5}, "threshold_shift_V": -1.105, "largest_force_left_eV_per_angstrom": 0.045, "dopants": {"Dy": {"effective_coordination_number": 5.83, "oxygen_bond_angstrom": 2.344, "share_of_its_oxygens_on_Si": 0.0, "share_of_its_oxygens_on_Hf": 0.92}, "Te": {"effective_coordination_number": 3.19, "oxygen_bond_angstrom": 1.924, "share_of_its_oxygens_on_Si": 0.05, "share_of_its_oxygens_on_Hf": 0.9}}, "Si_O_Si_bridges": 46, "oxygens_on_one_Si": 4, "O_O_bonds": 0}, "structure_from_the_learned_potentials": {"cell_angstrom": [10.5, 10.5, 30.0], "elements": "O Si O Si O O O O O O Si O Si O O O O Si O Si O O O Si O O Si O O O O Si Si Si O O Si O Si O O O O O O O Si Si Si O Si O Si Si O Si O O O O Si O Si Si O O O O O O Si O O Hf O O Hf Hf Hf Hf O Hf O O Hf O Hf Hf Hf Hf O Hf O O O Hf O O Hf Hf O O O O O O O O O O O Hf Hf O O O O O Hf O Hf Hf O Hf Hf O O O Hf O O O O O O O Hf O O O O O O O O O Dy O O Te Te Te O O O O Te O Te O Dy O Te O O O O", "tags": "01110011101001001010010001100110000011100011000111010000011110111111101121121222211212222111122112211222212212121121222121121112222112111112121111111111111111111111111", "positions_angstrom": [[3.092, 1.121, 7.652], [0.588, 8.322, 11.45], [4.206, 5.688, 12.313], [5.973, 9.128, 10.899], [2.183, 6.984, 5.86], [3.866, 6.94, 7.901], [1.843, 2.148, 9.723], [0.077, 7.053, 10.533], [3.093, 0.674, 11.517], [9.058, 6.115, 8.57], [2.993, 9.785, 10.642], [5.565, 9.463, 7.493], [1.804, 0.98, 8.617], [0.12, 4.37, 9.237], [3.583, 2.873, 5.838], [0.832, 9.074, 6.499], [9.649, 1.769, 10.024], [8.568, 6.41, 7.059], [2.061, 10.067, 9.356], [7.041, 9.083, 8.055], [3.903, 4.361, 8.134], [0.508, 7.842, 13.011], [1.005, 6.893, 8.172], [4.42, 4.039, 6.62], [9.868, 6.897, 6.17], [6.756, 2.494, 11.369], [7.001, 1.244, 12.405], [9.535, 0.22, 5.491], [8.294, 2.97, 8.12], [0.728, 1.612, 12.064], [4.486, 9.309, 10.306], [8.001, 0.454, 6.024], [0.483, 0.132, 6.226], [3.167, 1.306, 6.046], [6.786, 10.088, 5.286], [8.024, 4.979, 6.436], [2.786, 4.984, 11.661], [6.692, 5.191, 11.826], [7.571, 3.841, 11.824], [7.524, 7.674, 7.301], [7.779, 2.079, 5.845], [0.487, 0.898, 7.672], [7.02, 8.999, 9.668], [8.084, 3.74, 13.351], [7.997, 10.326, 7.553], [5.934, 3.531, 6.827], [3.774, 6.914, 6.256], [9.317, 3.285, 9.425], [2.133, 1.982, 11.314], [2.204, 8.563, 11.336], [7.532, 3.424, 6.769], [5.293, 6.007, 9.837], [3.947, 5.738, 9.008], [5.308, 9.598, 5.896], [4.627, 8.132, 5.545], [0.841, 7.464, 6.648], [4.285, 0.281, 5.479], [8.337, 8.624, 14.432], [5.977, 7.71, 11.728], [10.298, 9.755, 11.188], [9.916, 0.868, 11.386], [4.343, 5.45, 5.792], [0.031, 6.061, 9.209], [5.557, 6.187, 11.406], [8.637, 4.088, 10.658], [1.476, 5.465, 12.424], [2.855, 3.363, 11.783], [2.778, 5.554, 10.137], [8.622, 0.938, 12.349], [1.712, 0.873, 5.414], [1.126, 6.452, 13.701], [0.256, 5.882, 17.751], [3.646, 3.058, 22.708], [6.821, 3.484, 14.943], [3.661, 10.471, 18.791], [8.847, 8.304, 24.662], [8.649, 5.659, 17.71], [10.144, 3.053, 24.29], [2.232, 8.306, 23.19], [4.896, 3.054, 24.292], [6.367, 10.054, 22.9], [0.86, 4.772, 19.347], [2.624, 8.531, 21.106], [8.896, 6.552, 22.705], [1.231, 0.982, 19.454], [8.846, 1.306, 24.662], [10.143, 6.553, 24.29], [10.145, 10.052, 24.291], [7.48, 1.303, 23.187], [8.64, 8.975, 16.541], [0.934, 6.643, 20.12], [8.448, 2.976, 20.586], [1.933, 2.97, 19.209], [8.896, 10.052, 22.705], [3.598, 8.306, 24.666], [6.484, 6.465, 20.496], [4.828, 7.844, 20.026], [3.597, 4.81, 24.666], [2.231, 4.806, 23.191], [4.576, 6.098, 14.624], [7.478, 8.155, 21.039], [0.788, 4.804, 24.713], [3.597, 1.307, 24.665], [8.847, 4.805, 24.663], [1.118, 6.555, 22.901], [7.47, 4.742, 21.076], [8.897, 3.054, 22.704], [6.04, 8.303, 24.71], [8.409, 6.836, 16.06], [6.369, 3.053, 22.902], [10.014, 1.741, 20.042], [4.895, 10.053, 24.291], [3.716, 3.557, 20.274], [2.492, 0.952, 21.004], [6.039, 1.303, 24.713], [2.905, 5.263, 18.761], [1.118, 3.054, 22.903], [1.118, 10.056, 22.902], [7.482, 4.803, 23.187], [7.607, 1.27, 21.129], [2.23, 1.305, 23.191], [0.627, 7.896, 18.565], [6.536, 9.026, 16.555], [7.48, 8.304, 23.187], [4.047, 9.913, 20.708], [2.218, 4.762, 21.089], [2.632, 7.844, 18.482], [3.646, 10.055, 22.707], [4.894, 6.553, 24.291], [6.367, 6.553, 22.9], [3.647, 6.556, 22.706], [1.255, 0.924, 17.347], [9.032, 7.905, 18.231], [0.789, 8.304, 24.714], [6.979, 6.172, 18.645], [4.911, 1.84, 20.272], [3.097, 6.69, 20.4], [4.746, 5.259, 20.581], [0.287, 9.643, 19.537], [0.789, 1.303, 24.714], [7.359, 2.416, 18.804], [6.039, 4.802, 24.712], [0.412, 8.759, 16.562], [8.383, 0.072, 17.95], [9.41, 4.28, 19.219], [5.068, 7.986, 14.401], [8.514, 9.949, 20.243], [4.09, 9.881, 16.101], [4.621, 3.474, 18.235], [8.435, 6.716, 14.152], [0.948, 10.431, 15.804], [5.593, 9.701, 15.002], [6.37, 1.753, 13.785], [6.574, 5.657, 14.527], [6.309, 10.343, 11.9], [8.057, 4.136, 16.48], [3.553, 4.478, 17.048], [4.798, 4.055, 15.335], [8.566, 1.936, 17.337], [2.536, 6.462, 14.494], [4.569, 8.369, 17.81], [7.14, 1.742, 16.14], [5.45, 1.134, 18.593], [9.599, 0.277, 15.635], [6.049, 10.073, 19.535], [10.335, 5.979, 14.55], [4.379, 6.226, 16.687]]}, "structure_after_r2SCAN": {"cell_angstrom": [10.5, 10.5, 30.0], "elements": "O Si O Si O O O O O O Si O Si O O O O Si O Si O O O Si O O Si O O O O Si Si Si O O Si O Si O O O O O O O Si Si Si O Si O Si Si O Si O O O O Si O Si Si O O O O O O Si O O Hf O O Hf Hf Hf Hf O Hf O O Hf O Hf Hf Hf Hf O Hf O O O Hf O O Hf Hf O O O O O O O O O O O Hf Hf O O O O O Hf O Hf Hf O Hf Hf O O O Hf O O O O O O O Hf O O O O O O O O O Dy O O Te Te Te O O O O Te O Te O Dy O Te O O O O", "tags": "01110011101001001010010001100110000011100011000111010000011110111111101121121222211212222111122112211222212212121121222121121112222112111112121111111111111111111111111", "positions_angstrom": [[3.092, 1.121, 7.652], [0.56, 8.285, 11.486], [4.124, 5.61, 12.31], [5.932, 9.035, 10.891], [2.183, 6.984, 5.86], [3.866, 6.94, 7.901], [1.826, 2.139, 9.724], [0.053, 7.047, 10.529], [3.06, 0.638, 11.511], [9.058, 6.115, 8.57], [2.964, 9.749, 10.641], [5.565, 9.463, 7.493], [1.804, 0.98, 8.617], [0.076, 4.361, 9.28], [3.583, 2.873, 5.838], [0.832, 9.074, 6.499], [9.625, 1.723, 10.01], [8.568, 6.41, 7.059], [2.05, 10.058, 9.345], [7.041, 9.083, 8.055], [3.903, 4.361, 8.134], [0.479, 7.767, 13.031], [1.005, 6.893, 8.172], [4.42, 4.039, 6.62], [9.868, 6.897, 6.17], [6.684, 2.398, 11.388], [6.954, 1.131, 12.4], [9.535, 0.22, 5.491], [8.294, 2.97, 8.12], [0.691, 1.587, 12.053], [4.446, 9.245, 10.297], [8.001, 0.454, 6.024], [0.483, 0.132, 6.226], [3.167, 1.306, 6.046], [6.786, 10.088, 5.286], [8.024, 4.979, 6.436], [2.721, 4.944, 11.625], [6.622, 5.097, 11.837], [7.49, 3.736, 11.882], [7.524, 7.674, 7.301], [7.779, 2.079, 5.845], [0.487, 0.898, 7.672], [6.986, 8.931, 9.657], [7.917, 3.6, 13.429], [7.997, 10.326, 7.553], [5.934, 3.531, 6.827], [3.774, 6.914, 6.256], [9.285, 3.258, 9.464], [2.101, 1.949, 11.317], [2.171, 8.54, 11.349], [7.532, 3.424, 6.769], [5.27, 5.976, 9.865], [3.947, 5.738, 9.008], [5.308, 9.598, 5.896], [4.627, 8.132, 5.545], [0.841, 7.464, 6.648], [4.285, 0.281, 5.479], [8.058, 8.286, 14.524], [5.919, 7.64, 11.749], [10.28, 9.719, 11.21], [9.884, 0.83, 11.382], [4.343, 5.45, 5.792], [0.026, 6.054, 9.217], [5.495, 6.114, 11.453], [8.596, 3.989, 10.736], [1.371, 5.403, 12.328], [2.821, 3.327, 11.783], [2.747, 5.534, 10.104], [8.587, 0.884, 12.334], [1.712, 0.873, 5.414], [0.975, 6.302, 13.661], [-0.093, 5.474, 17.84], [3.21, 2.605, 22.799], [6.571, 3.212, 15.006], [3.244, 10.073, 18.907], [8.411, 7.851, 24.753], [8.295, 5.304, 17.822], [9.708, 2.6, 24.382], [1.796, 7.853, 23.281], [4.46, 2.601, 24.383], [5.931, 9.601, 22.991], [0.476, 4.329, 19.421], [2.193, 8.086, 21.193], [8.46, 6.1, 22.796], [0.846, 0.572, 19.539], [8.41, 0.853, 24.753], [9.707, 6.1, 24.381], [9.709, 9.6, 24.382], [7.045, 0.85, 23.278], [8.37, 8.588, 16.63], [0.575, 6.206, 20.194], [8.044, 2.54, 20.675], [1.605, 2.544, 19.281], [8.46, 9.599, 22.796], [3.162, 7.853, 24.757], [6.09, 6.021, 20.602], [4.437, 7.42, 20.188], [3.161, 4.357, 24.757], [1.795, 4.354, 23.282], [4.349, 5.784, 14.739], [7.069, 7.724, 21.128], [0.352, 4.351, 24.804], [3.161, 0.854, 24.756], [8.411, 4.352, 24.754], [0.682, 6.102, 22.992], [7.044, 4.292, 21.16], [8.461, 2.601, 22.795], [5.604, 7.85, 24.801], [8.263, 6.438, 16.096], [5.933, 2.6, 22.993], [9.654, 1.388, 20.112], [4.459, 9.6, 24.382], [3.329, 3.109, 20.399], [2.078, 0.508, 21.102], [5.603, 0.85, 24.804], [2.517, 4.863, 18.812], [0.682, 2.601, 22.994], [0.682, 9.603, 22.993], [7.046, 4.35, 23.278], [7.216, 0.82, 21.202], [1.794, 0.852, 23.282], [0.322, 7.483, 18.661], [6.272, 8.587, 16.632], [7.045, 7.851, 23.278], [3.614, 9.444, 20.828], [1.814, 4.311, 21.165], [2.318, 7.44, 18.577], [3.21, 9.602, 22.798], [4.458, 6.1, 24.382], [5.931, 6.1, 22.991], [3.211, 6.104, 22.797], [0.903, 0.544, 17.434], [8.706, 7.503, 18.312], [0.353, 7.851, 24.805], [6.592, 5.856, 18.729], [4.52, 1.399, 20.373], [2.707, 6.244, 20.507], [4.344, 4.82, 20.667], [-0.085, 9.238, 19.608], [0.353, 0.85, 24.806], [6.984, 2.0, 18.889], [5.603, 4.35, 24.804], [0.138, 8.379, 16.66], [8.042, -0.324, 18.017], [9.002, 3.928, 19.329], [4.802, 7.696, 14.491], [8.109, 9.491, 20.337], [3.858, 9.506, 16.302], [4.29, 3.109, 18.341], [8.216, 6.411, 14.192], [0.645, 10.049, 15.902], [5.322, 9.364, 15.167], [6.283, 1.547, 13.782], [6.327, 5.387, 14.584], [6.296, 10.238, 11.871], [7.742, 3.799, 16.576], [3.251, 4.117, 17.159], [4.565, 3.737, 15.374], [8.168, 1.538, 17.444], [2.343, 6.192, 14.516], [4.314, 7.921, 17.972], [6.766, 1.414, 16.219], [4.979, 0.691, 18.682], [9.316, -0.121, 15.716], [5.639, 9.615, 19.532], [10.16, 5.8, 14.431], [4.108, 5.856, 16.808]]}, "notes_on_the_results": {"known_limit": "Where our DFT code holds a lanthanide's 4f shell in the core, it uses pslibrary's PAW files with an added f projector. That projector was set by agreement with VASP, so a repeat in VASP isn't wholly independent. "}, "run_times": ["melt and quench of 2 cells with the learned potential PET-MAD, 64 runs (167 atoms): 2,079 to 9,464 s each on 4 vCPUs (AMD EPYC, Intel Xeon).", "r²SCAN relaxation in our DFT code, 127 runs (167 atoms): 166 to 764 s each on 16 vCPUs (AMD EPYC, Intel Xeon).", "HSE06 single point in our DFT code, 4 runs (167 atoms): 463 to 773 s each on 16 vCPUs (AMD EPYC)."]}